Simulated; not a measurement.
{"material": "Zn₀.₉₃₇₅Mg₀.₀₆₂₅S₀.₆₈₇₅Te₀.₃₁₂₅/Ge on Ge(110)", "family": "junctions between semiconductors of different families", "design": {"substrate": "Ge", "face": "110", "first": "Zn0.9375Mg0.0625S0.6875Te0.3125", "second": "Ge"}, "junction": "Zn₀.₉₃₇₅Mg₀.₀₆₂₅S₀.₆₈₇₅Te₀.₃₁₂₅/Ge on Ge(110)", "substrate": "Ge", "face": "110", "method": "VASP. Each layer is strained to the substrate's lattice and relaxed in r²SCAN+rVV10. Its band edges are HSE06's, plus the shift that spin–orbit coupling gives the valence edge in r²SCAN. A superlattice of the two, relaxed in r²SCAN, lines them up. An alloy's conduction edge is the centre of its lowest unfolded valley. Its valence edge comes from the centre of its cell's three top levels, split again by the standard three-band formula, with its parents' calculated splitting under this strain and the cell's own strength of spin–orbit coupling.", "check_against_measurements": {"summary": "Against 14 measured junctions between families, the barrier for holes missed by 0.38 eV on average and by up to 0.75. Ten have germanium or its tin alloy as one side, six of them from one laboratory, and all ten steps came out too large in size. Only two join a III–V to a II–VI, and both came out about 0.2 eV too small. The other two, with silicon and copper chloride, came out 0.6 eV too small, and silicon-rich layers were left out of these rules after that was seen. Ten were measured on (001), where the offset depends on the interface's make-up, and all were calculated on (110). Barriers for electrons missed by 0.34 on average, their changes were no better than predicting none, and the gaps weren't scored.", "properties": {"barrier for holes": {"bar": "missed, with values 0.38 eV off on average against a bar of 0.34, though its error in a change is 0.17 where predicting no change has 0.49", "least_change_taken_as_resolved": "0.65 eV"}}, "failed": {"barrier for electrons": "an error in a change of 0.34 eV, against a bar of 0.17 and 0.33 for predicting no change"}}, "limits": "The atoms are at rest and the interfaces abrupt. Each layer is taken as coherent and uniform, whether or not it could be grown so. This method's gaps are mostly too small, by up to about 0.3 eV in cubic III–V compounds, 0.5 in cubic II–VI ones and 0.9 in ZnO, so it can close a narrow gap that is really open. Real interfaces between families mix and dope each other, which is left out. Against the centre of the top levels in cells of 256 atoms, in r²SCAN without spin–orbit coupling, an alloy's valence edge was mostly within 0.04 eV, but up to 0.12 too low in alloys of very unlike anions, whose highest, partly localised level lay up to 0.18 above it. The small cell also mixes the valleys, so the conduction edge can lie 0.3 eV above the cell's lowest level, and is then uncertain by about 0.1.", "definition": "A barrier is the step in energy that a carrier meets in passing from the first layer into the second, as the mean of the superlattice's two interfaces. For electrons it is the second layer's conduction edge less the first's, and for holes the first layer's valence edge less the second's.", "barriers_eV": {"HSE06": {"electrons": -0.105, "holes": -1.241}, "HSE06 with spin–orbit coupling": {"electrons": -0.105, "holes": -1.203}}, "alignment_as_calculated": "of type I, with both carriers in the second layer, though its smaller barrier is near enough to zero for the method's error to change the type", "first_layer": {"material": "Zn0.9375Mg0.0625S0.6875Te0.3125", "cell": "one special quasirandom structure of 32 atoms", "unstrained_a_by_Vegards_law_A": 5.614, "mean_strain_in_plane_percent": 0.64, "strain_along_growth_axis_percent": -0.26, "mean_tensile_stress_in_plane_GPa": 1.1, "mean_bond_lengths_A": {"Mg–S": 2.446, "Mg–Te": 2.72, "Zn–S": 2.37, "Zn–Te": 2.592}, "band_gap_eV": {"HSE06": 2.158, "HSE06 with spin–orbit coupling": 2.024}, "HSE06_valleys_above_conduction_edge_eV": {"Γ": [0.0], "L": [1.07, 1.11, 1.17, 1.2], "X": [1.16, 1.16, 1.13], "Δ": [1.27, 1.27, 1.25]}, "splitting_of_top_two_valence_bands_from_its_parents_under_this_strain_eV": 0.044, "small_cells_own_highest_level_above_the_valence_edge_eV": 0.153, "structure_before_relaxing": {"cell_A": [[7.99, 0.0, 0.0], [0.0, 11.3, 0.0], [0.0, 0.0, 7.909]], "symbols": ["Zn", "S", "Zn", "S", "Zn", "Te", "Zn", "Te", "Zn", "S", "Zn", "S", "Zn", "S", "Zn", "S", "Zn", "Te", "Zn", "S", "Zn", "Te", "Zn", "S", "Zn", "S", "Zn", "S", "Mg", "S", "Zn", "Te"], "positions_A": [[0.0, 0.0, 0.989], [0.0, 1.412, 2.966], [1.998, 2.825, 2.966], [1.998, 4.238, 0.989], [0.0, 0.0, 4.943], [0.0, 1.412, 6.92], [1.998, 2.825, 6.92], [1.998, 4.238, 4.943], [0.0, 5.65, 0.989], [0.0, 7.062, 2.966], [1.998, 8.475, 2.966], [1.998, 9.888, 0.989], [0.0, 5.65, 4.943], [0.0, 7.062, 6.92], [1.998, 8.475, 6.92], [1.998, 9.888, 4.943], [3.995, 0.0, 0.989], [3.995, 1.412, 2.966], [5.993, 2.825, 2.966], [5.993, 4.238, 0.989], [3.995, 0.0, 4.943], [3.995, 1.412, 6.92], [5.993, 2.825, 6.92], [5.993, 4.238, 4.943], [3.995, 5.65, 0.989], [3.995, 7.062, 2.966], [5.993, 8.475, 2.966], [5.993, 9.888, 0.989], [3.995, 5.65, 4.943], [3.995, 7.062, 6.92], [5.993, 8.475, 6.92], [5.993, 9.888, 4.943]]}, "structure_after_relaxing": {"cell_A": [[7.99, 0.0, 0.0], [0.0, 11.3, 0.0], [0.0, 0.0, 7.919]], "symbols": ["Zn", "S", "Zn", "S", "Zn", "Te", "Zn", "Te", "Zn", "S", "Zn", "S", "Zn", "S", "Zn", "S", "Zn", "Te", "Zn", "S", "Zn", "Te", "Zn", "S", "Zn", "S", "Zn", "S", "Mg", "S", "Zn", "Te"], "positions_A": [[-0.017, -0.166, 1.112], [-0.01, 1.398, 2.901], [1.844, 2.831, 2.795], [1.962, 4.39, 1.041], [0.143, -0.009, 4.787], [-0.004, 1.402, 6.966], [1.993, 2.997, 7.126], [1.99, 4.332, 4.918], [-0.007, 5.693, 0.996], [-0.003, 7.06, 2.922], [1.97, 8.406, 2.938], [1.957, 9.773, 1.012], [-0.09, 5.833, 4.953], [-0.005, 7.059, 6.985], [1.956, 8.426, 6.967], [1.934, 9.726, 4.928], [4.013, -0.324, 1.0], [4.0, 1.405, 2.926], [6.137, 2.939, 2.956], [6.003, 4.367, 1.017], [3.792, -0.171, 4.953], [4.009, 1.409, 6.981], [6.016, 3.094, 6.928], [6.091, 4.333, 4.911], [3.97, 5.664, 1.006], [3.978, 7.125, 2.839], [6.005, 8.308, 2.804], [6.035, 9.771, 1.017], [4.215, 5.896, 4.924], [3.983, 7.12, 7.05], [6.018, 8.344, 7.106], [6.005, 9.769, 4.936]]}}, "second_layer": {"material": "Ge", "cell": "four atoms", "unstrained_a_by_Vegards_law_A": 5.65, "mean_strain_in_plane_percent": 0.0, "strain_along_growth_axis_percent": -0.0, "mean_tensile_stress_in_plane_GPa": -0.1, "mean_bond_lengths_A": {"Ge–Ge": 2.447}, "band_gap_eV": {"HSE06": 0.812, "HSE06 with spin–orbit coupling": 0.716}, "HSE06_valleys_above_conduction_edge_eV": {"L": [-0.0, -0.0, 0.0, 0.0], "Γ": [0.09], "Δ": [0.24, 0.24, 0.24], "X": [0.44, 0.44, 0.44]}, "r2SCAN_splitting_of_top_two_valence_bands_eV": 0.0, "structure_before_relaxing": {"cell_A": [[3.995, 0.0, 0.0], [0.0, 5.65, 0.0], [0.0, 0.0, 3.995]], "symbols": ["Ge", "Ge", "Ge", "Ge"], "positions_A": [[0.0, 0.0, 0.999], [0.0, 1.412, 2.996], [1.998, 2.825, 2.996], [1.998, 4.238, 0.999]]}, "structure_after_relaxing": {"cell_A": [[3.995, 0.0, 0.0], [0.0, 5.65, 0.0], [0.0, 0.0, 3.995]], "symbols": ["Ge", "Ge", "Ge", "Ge"], "positions_A": [[0.0, 0.0, 0.999], [0.0, 1.412, 2.996], [1.998, 2.825, 2.996], [1.998, 4.238, 0.999]]}}, "superlattice_before_relaxing": {"cell_A": [[7.99, 0.0, 0.0], [0.0, 11.3, 0.0], [0.0, 0.0, 31.818]], "symbols": ["Zn", "S", "Zn", "S", "Zn", "Te", "Zn", "Te", "Zn", "S", "Zn", "S", "Zn", "S", "Zn", "S", "Zn", "Te", "Zn", "S", "Zn", "Te", "Zn", "S", "Zn", "S", "Zn", "S", "Mg", "S", "Zn", "Te", "Zn", "S", "Zn", "S", "Zn", "Te", "Zn", "Te", "Zn", "S", "Zn", "S", "Zn", "S", "Zn", "S", "Zn", "Te", "Zn", "S", "Zn", "Te", "Zn", "S", "Zn", "S", "Zn", "S", "Mg", "S", "Zn", "Te", "Ge", "Ge", "Ge", "Ge", "Ge", "Ge", "Ge", "Ge", "Ge", "Ge", "Ge", "Ge", "Ge", "Ge", "Ge", "Ge", "Ge", "Ge", "Ge", "Ge", "Ge", "Ge", "Ge", "Ge", "Ge", "Ge", "Ge", "Ge", "Ge", "Ge", "Ge", "Ge", "Ge", "Ge", "Ge", "Ge", "Ge", "Ge", "Ge", "Ge", "Ge", "Ge", "Ge", "Ge", "Ge", "Ge", "Ge", "Ge", "Ge", "Ge", "Ge", "Ge", "Ge", "Ge", "Ge", "Ge", "Ge", "Ge", "Ge", "Ge", "Ge", "Ge", "Ge", "Ge"], "positions_A": [[7.973, 11.134, 1.112], [7.981, 1.398, 2.901], [1.844, 2.831, 2.795], [1.962, 4.39, 1.041], [0.143, 11.291, 4.787], [7.987, 1.402, 6.966], [1.993, 2.997, 7.126], [1.99, 4.332, 4.918], [7.983, 5.693, 0.996], [7.987, 7.06, 2.922], [1.97, 8.406, 2.938], [1.957, 9.773, 1.012], [7.9, 5.833, 4.953], [7.986, 7.059, 6.985], [1.956, 8.426, 6.967], [1.934, 9.726, 4.928], [4.013, 10.976, 1.0], [4.0, 1.405, 2.926], [6.137, 2.939, 2.956], [6.003, 4.367, 1.017], [3.792, 11.129, 4.953], [4.009, 1.409, 6.981], [6.016, 3.094, 6.928], [6.091, 4.333, 4.911], [3.97, 5.664, 1.006], [3.978, 7.125, 2.839], [6.005, 8.308, 2.804], [6.035, 9.771, 1.017], [4.215, 5.896, 4.924], [3.983, 7.12, 7.05], [6.018, 8.344, 7.106], [6.005, 9.769, 4.936], [7.973, 11.134, 9.031], [7.981, 1.398, 10.82], [1.844, 2.831, 10.714], [1.962, 4.39, 8.96], [0.143, 11.291, 12.706], [7.987, 1.402, 14.885], [1.993, 2.997, 15.045], [1.99, 4.332, 12.837], [7.983, 5.693, 8.915], [7.987, 7.06, 10.841], [1.97, 8.406, 10.857], [1.957, 9.773, 8.931], [7.9, 5.833, 12.872], [7.986, 7.059, 14.904], [1.956, 8.426, 14.886], [1.934, 9.726, 12.847], [4.013, 10.976, 8.919], [4.0, 1.405, 10.845], [6.137, 2.939, 10.875], [6.003, 4.367, 8.936], [3.792, 11.129, 12.872], [4.009, 1.409, 14.9], [6.016, 3.094, 14.847], [6.091, 4.333, 12.83], [3.97, 5.664, 8.925], [3.978, 7.125, 10.758], [6.005, 8.308, 10.723], [6.035, 9.771, 8.936], [4.215, 5.896, 12.843], [3.983, 7.12, 14.969], [6.018, 8.344, 15.025], [6.005, 9.769, 12.855], [7.99, 0.0, 16.837], [7.99, 1.412, 18.834], [1.998, 2.825, 18.834], [1.998, 4.238, 16.837], [7.99, 0.0, 20.832], [7.99, 1.412, 22.829], [1.998, 2.825, 22.829], [1.998, 4.238, 20.832], [7.99, 0.0, 24.827], [7.99, 1.412, 26.825], [1.998, 2.825, 26.825], [1.998, 4.238, 24.827], [7.99, 0.0, 28.822], [7.99, 1.412, 30.82], [1.998, 2.825, 30.82], [1.998, 4.238, 28.822], [7.99, 5.65, 16.837], [7.99, 7.062, 18.834], [1.998, 8.475, 18.834], [1.998, 9.888, 16.837], [7.99, 5.65, 20.832], [7.99, 7.062, 22.829], [1.998, 8.475, 22.829], [1.998, 9.888, 20.832], [7.99, 5.65, 24.827], [7.99, 7.062, 26.825], [1.998, 8.475, 26.825], [1.998, 9.888, 24.827], [7.99, 5.65, 28.822], [7.99, 7.062, 30.82], [1.998, 8.475, 30.82], [1.998, 9.888, 28.822], [3.995, 0.0, 16.837], [3.995, 1.412, 18.834], [5.993, 2.825, 18.834], [5.993, 4.238, 16.837], [3.995, 0.0, 20.832], [3.995, 1.412, 22.829], [5.993, 2.825, 22.829], [5.993, 4.238, 20.832], [3.995, 0.0, 24.827], [3.995, 1.412, 26.825], [5.993, 2.825, 26.825], [5.993, 4.238, 24.827], [3.995, 0.0, 28.822], [3.995, 1.412, 30.82], [5.993, 2.825, 30.82], [5.993, 4.238, 28.822], [3.995, 5.65, 16.837], [3.995, 7.062, 18.834], [5.993, 8.475, 18.834], [5.993, 9.888, 16.837], [3.995, 5.65, 20.832], [3.995, 7.062, 22.829], [5.993, 8.475, 22.829], [5.993, 9.888, 20.832], [3.995, 5.65, 24.827], [3.995, 7.062, 26.825], [5.993, 8.475, 26.825], [5.993, 9.888, 24.827], [3.995, 5.65, 28.822], [3.995, 7.062, 30.82], [5.993, 8.475, 30.82], [5.993, 9.888, 28.822]]}, "superlattice_after_relaxing": {"cell_A": [[7.99, 0.0, 0.0], [0.0, 11.3, 0.0], [0.0, 0.0, 31.818]], "symbols": ["Zn", "S", "Zn", "S", "Zn", "Te", "Zn", "Te", "Zn", "S", "Zn", "S", "Zn", "S", "Zn", "S", "Zn", "Te", "Zn", "S", "Zn", "Te", "Zn", "S", "Zn", "S", "Zn", "S", "Mg", "S", "Zn", "Te", "Zn", "S", "Zn", "S", "Zn", "Te", "Zn", "Te", "Zn", "S", "Zn", "S", "Zn", "S", "Zn", "S", "Zn", "Te", "Zn", "S", "Zn", "Te", "Zn", "S", "Zn", "S", "Zn", "S", "Mg", "S", "Zn", "Te", "Ge", "Ge", "Ge", "Ge", "Ge", "Ge", "Ge", "Ge", "Ge", "Ge", "Ge", "Ge", "Ge", "Ge", "Ge", "Ge", "Ge", "Ge", "Ge", "Ge", "Ge", "Ge", "Ge", "Ge", "Ge", "Ge", "Ge", "Ge", "Ge", "Ge", "Ge", "Ge", "Ge", "Ge", "Ge", "Ge", "Ge", "Ge", "Ge", "Ge", "Ge", "Ge", "Ge", "Ge", "Ge", "Ge", "Ge", "Ge", "Ge", "Ge", "Ge", "Ge", "Ge", "Ge", "Ge", "Ge", "Ge", "Ge", "Ge", "Ge", "Ge", "Ge", "Ge", "Ge"], "positions_A": [[7.979, 11.188, 0.951], [7.985, 1.246, 2.913], [1.844, 2.654, 2.759], [1.963, 4.157, 0.954], [0.151, 11.123, 4.764], [8.0, 1.256, 6.925], [2.009, 2.851, 7.042], [1.985, 4.203, 4.843], [7.979, 5.56, 0.972], [7.984, 6.918, 2.921], [1.975, 8.252, 2.913], [1.966, 9.738, 1.031], [7.896, 5.707, 4.941], [7.996, 6.925, 6.959], [1.966, 8.287, 6.917], [1.944, 9.578, 4.892], [3.998, 11.034, 0.804], [4.009, 1.256, 2.908], [6.15, 2.757, 3.0], [6.011, 4.151, 1.061], [3.802, 10.972, 4.918], [4.021, 1.259, 6.945], [6.025, 2.939, 6.884], [6.091, 4.202, 4.898], [3.981, 5.526, 0.972], [3.987, 6.978, 2.844], [6.005, 8.179, 2.702], [6.017, 9.738, 0.931], [4.211, 5.75, 4.924], [3.989, 6.982, 7.023], [6.023, 8.204, 7.046], [6.01, 9.614, 4.861], [7.988, 10.99, 8.985], [7.99, 1.249, 10.776], [1.851, 2.685, 10.635], [1.978, 4.235, 8.88], [0.146, 11.1, 12.639], [7.996, 1.328, 14.766], [2.012, 2.928, 14.981], [1.988, 4.201, 12.74], [7.998, 5.538, 8.866], [7.995, 6.914, 10.78], [1.98, 8.245, 10.766], [1.97, 9.634, 8.869], [7.901, 5.697, 12.817], [7.986, 6.975, 14.864], [1.96, 8.425, 14.862], [1.936, 9.565, 12.731], [4.02, 10.844, 8.895], [4.008, 1.256, 10.843], [6.148, 2.791, 10.774], [6.013, 4.223, 8.864], [3.805, 10.923, 12.847], [4.023, 1.32, 14.815], [6.022, 3.053, 14.724], [6.097, 4.208, 12.681], [3.981, 5.52, 8.887], [3.988, 6.967, 10.725], [6.01, 8.156, 10.648], [6.041, 9.634, 8.875], [4.215, 5.741, 12.819], [3.991, 7.037, 14.933], [6.021, 8.32, 15.082], [6.017, 9.586, 12.795], [7.987, -0.029, 17.033], [7.988, 1.598, 18.862], [1.998, 3.016, 18.877], [2.005, 4.372, 16.842], [7.985, 0.183, 20.874], [7.984, 1.574, 22.88], [1.991, 2.981, 22.906], [1.994, 4.374, 20.902], [7.98, 0.147, 24.865], [7.981, 1.561, 26.856], [1.988, 2.973, 26.878], [1.987, 4.402, 24.891], [7.976, 0.177, 28.867], [7.983, 1.451, 30.949], [1.99, 2.859, 30.796], [1.994, 4.391, 28.876], [7.99, 5.752, 16.926], [7.988, 7.242, 18.882], [1.994, 8.643, 18.893], [1.996, 9.887, 16.795], [7.989, 5.782, 20.852], [7.983, 7.214, 22.846], [1.989, 8.633, 22.874], [1.991, 10.063, 20.883], [7.982, 5.813, 24.853], [7.981, 7.208, 26.859], [1.986, 8.626, 26.902], [1.987, 10.032, 24.889], [7.985, 5.801, 28.857], [7.979, 7.084, 30.928], [1.984, 8.497, 30.816], [1.991, 10.063, 28.903], [4.002, -0.035, 17.059], [3.992, 1.588, 18.881], [5.987, 3.014, 18.807], [5.986, 4.363, 16.735], [3.991, 0.178, 20.882], [3.987, 1.573, 22.878], [5.985, 2.982, 22.879], [5.987, 4.375, 20.856], [3.989, 0.141, 24.851], [3.985, 1.564, 26.824], [5.983, 2.975, 26.89], [5.985, 4.4, 24.884], [3.987, 0.19, 28.824], [3.982, 1.426, 30.918], [5.981, 2.863, 30.852], [5.977, 4.395, 28.907], [3.997, 5.771, 16.95], [3.998, 7.251, 18.9], [5.997, 8.642, 18.972], [5.997, 9.874, 16.896], [3.989, 5.786, 20.862], [3.989, 7.218, 22.854], [5.988, 8.63, 22.899], [5.99, 10.07, 20.932], [3.985, 5.811, 24.857], [3.986, 7.214, 26.856], [5.985, 8.623, 26.893], [5.987, 10.032, 24.896], [3.982, 5.817, 28.855], [3.989, 7.079, 30.94], [5.99, 8.489, 30.756], [5.977, 10.062, 28.874]]}, "run_times": ["r²SCAN+rVV10 relaxation of a strained layer in VASP, 2 runs (4 to 32 atoms): 65 to 2,591 s each on 16 vCPUs (AMD EPYC, Intel Xeon).", "r²SCAN and HSE06 levels of a strained layer in VASP, 2 runs (4 to 32 atoms): 246 to 1,302 s each on 16 vCPUs (AMD EPYC, Intel Xeon).", "r²SCAN levels of a strained layer, without and with spin–orbit coupling, in VASP, 2 runs (4 to 32 atoms): 62 to 526 s each on 16 vCPUs (AMD EPYC, Intel Xeon).", "r²SCAN relaxation of the superlattice in VASP (128 atoms): 4,295 s on 60 vCPUs (AMD EPYC)."]}